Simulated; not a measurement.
{"property": "hyperfine couplings of a paramagnetic defect, as ESR and ENDOR would see them", "host": "θ-Al₂O₃", "formula": "Al2O3", "defect": "a vacancy of Al next to a vacancy of O", "symbol": "v_Al–v_O", "charge": 1, "spin_S": "1", "lies_on": "site 1 of Al's 2 kinds (4 O at a mean 1.77 Å in the crystal) and site 1 of O's 3 kinds (3 Al at a mean 1.83 Å in the crystal)", "method": "Every coupling is calculated by DFT, and not measured, in the plane-wave PAW program VASP 6.6.1 (a patched build), with the tensors as in Szász, Hornos, Marsman and Gali (Phys. Rev. B 88, 075202). Each is under its method's name: the screened hybrid HSE06; DD-PBE0, an unscreened hybrid with a share of 1/ε∞ = 0.332 of exact exchange (with ε∞ from r²SCAN in our DFT code); the meta-GGA r²SCAN; or the GGA PBEsol. With less exact exchange a trapped carrier tends to spread further. The cell has 190 sites, on r²SCAN's lattice from our DFT code, with the Γ point alone, a cutoff of 400 eV and the PAW files Al_GW and O. The starting structure and the spin came from an earlier search over sites, shapes and spins, in r²SCAN and HSE06 in our DFT code. HSE06 relaxed it at that spin, aiming at forces under 0.05 eV/Å. Each method was then made self-consistent at that one structure and spin, from HSE06's orbitals. The contact term includes VASP's perturbative term for the core's polarisation at O, which VASP finds with a GGA's potential in every method. It leaves out the frozen core's polarisation at Al. No zero-field splitting is given, since this method can't give one for spins on heavier atoms or on separate anions. The calculation is scalar-relativistic, with no spin–orbit coupling, and so has no g shift and no orbital term. It has no vibrations either. Nuclear spins, moments and abundances are from EasySpin's table, after Stone (IAEA INDC(NDS)-0658 and 0650).", "lab_check": "For nuclei other than transition-metal guests' own, the method passed its check against 73 measured couplings of 45 centres: HSE06's median error in a coupling's size was 7%, with 65 within 30%. DD-PBE0's was 7%, r²SCAN's 10% and PBEsol's 19%. HSE06's median error in 16 measured quadrupole couplings' sizes was 8%, and 58 of 71 centres had the point group of their source's model. Signs weren't checked, and many of the measured values were read from abstracts or from others' tables. Another 8 measured centres have no finished calculation.", "known_error": "In tests in HSE06 on a few centres, the largest coupling of the atom with the most spin changed by up to 7% in a cell twice as large (5 centres, in SiC, AlN, Si₃N₄ and HfO₂), by up to 3% with a higher cutoff and finer grids (9 centres), and by under 1% when relaxed further (10). In the first two of those tests, weaker couplings changed by up to 11% and 6%. All of those were at the Γ point. For five more centres in smaller cells of InGaZnO₄, In₂O₃ and ZnO, three of them at a mean-value point, the higher cutoff and finer grids changed none by over 4%. In narrower gaps the spin reaches further, and the errors are larger: for Se⁺ in Si, in PBEsol, 512 sites on a mesh changed the nearest Si's coupling by about 20%, and a weaker one by over a factor of two. Each PAW file was tested on a few small radicals or free ions, against all-electron X2C in PySCF in the same functional, with the coupling's operator by our own code. Each isotope below has VASP's error in a for the worst test with s-like spin, and for the worst with pure p or d spin, whose a comes from polarisation alone, where there was such a test. Those errors are percentages of the all-electron HSE06 value, and a positive one lies on the side away from zero. With p or d spin, much of r²SCAN's and PBEsol's difference from HSE06 in a is this error in the core's treatment, so b and the atoms' spins compare the functionals more fairly. The field gradients weren't tested in that way. Quadrupole couplings of B, Zn, Ga, Ge and In may be somewhat off. Searching 61 defects again, with three times the random moves, found a lower state at 7 of their 183 stable charges (4%).", "definitions": "Couplings are for H = S·A·I, with the state's whole spin S, and include the sign of the isotope's magnetic moment. The isotropic part a is the contact term. The axial part b is half of the dipolar principal value of largest size, so an axial tensor has a + 2b along its axis and a − b across it. At g = 2, 28.0 MHz splits a line by 1 mT. Vzz is the electric field gradient's principal value of largest size, and η is |Vxx − Vyy|/|Vzz|. In the methods other than HSE06, b and Vzz are from the principal values whose axes lie nearest to HSE06's. An atom's spin is the net spin, in electrons, of all the space that is nearer to it than to any other atom, so a vacancy's is shared among its neighbours. The parts by angular momentum are those within its PAW sphere, which misses much of a diffuse orbital and can take in some of a neighbour's. Places are in Å from the defect's middle. They and the axes are in the Cartesian frame of the primitive cell below. A small v is a vacancy.", "notes": ["The quadrupole coupling of Al may be somewhat too small, through its PAW file."], "structure_in_HSE06": {"in_words": "One Al lies between the sites, with 6 O at 1.82 to 1.95 Å. A 4-fold site of Al is empty, 1.75 Å from the Al. A 3-fold site of O is empty, 3.49 Å from the Al. A 4-fold site of Al is empty, 1.75 Å from the Al. A host's atom between the sites, with an empty site beside it, has sometimes just swung aside, with its bonds whole.", "atoms_as_element_x_y_z_spin": ["Al 0.27 -0.09 0.83 -0.01", "O 0.59 -1.35 -0.46 0.00", "O -0.07 -1.36 2.09 0.02", "O 0.54 1.46 -0.27 0.48", "O -0.01 1.46 1.90 0.49", "O 1.39 0.01 4.22 0.91", "O -1.66 0.03 0.62 0.00", "O 2.20 0.03 1.03 0.00", "Al -0.43 1.68 -3.82 0.00", "Al -0.43 -1.61 -3.82 0.00", "O -0.31 0.03 -4.87 0.00"]}, "spin_on_all_atoms_by_element": {"HSE06": {"Al": -0.03, "O": 2.03}, "DD-PBE0": {"Al": -0.04, "O": 2.04}, "r²SCAN": {"Al": -0.03, "O": 2.03}, "PBEsol": {"Al": -0.02, "O": 2.02}}, "isotopes": {"²⁷Al": {"I": "5/2", "γ/2π_MHz/T": 11.103, "Q_barn": 0.1466, "natural_abundance_percent": 100.0, "tests_on_radicals": {"with s-like spin": {"all_electron_a_in_HSE06_MHz": 640, "VASP's_error_percent": {"HSE06": -1, "r²SCAN": -5, "PBEsol": 0}}, "with pure p spin": {"all_electron_a_in_HSE06_MHz": -118, "VASP's_error_percent": {"HSE06": 4, "r²SCAN": 11, "PBEsol": -4}}, "VASP's_error_in_b_in_HSE06_percent": 0}}, "¹⁷O": {"I": "5/2", "γ/2π_MHz/T": -5.774, "Q_barn": -0.0256, "natural_abundance_percent": 0.038, "tests_on_radicals": {"with s-like spin": {"all_electron_a_in_HSE06_MHz": -275, "VASP's_error_percent": {"HSE06": 3, "r²SCAN": 15, "PBEsol": 6}}, "with pure p spin": {"all_electron_a_in_HSE06_MHz": -58.8, "VASP's_error_percent": {"HSE06": 5, "r²SCAN": 69, "PBEsol": 19}}, "VASP's_error_in_b_in_HSE06_percent": 2}}}, "about_the_shells": "No symmetry was imposed on the runs. The approximate point group has those of the crystal's operations that keep the nearby atoms within 0.07 Å (0.2 Å in a flexible network, if its bonds match), and the main spins and their couplings within 15%, in HSE06 or on a mesh if one was run. Spins and tensors are averaged over it, since the supercell and its k-point often have less symmetry than the defect. Where they split like nuclei by more than that, the group found is too low. A shell is the nuclei of one element that lie about as far from the defect's middle and whose principal values match within about 5% of the largest, by symmetry or by chance. Its values are their mean, and its place, neighbours and axis are those of one of them. Only the defect's own atoms, those with the most spin and the most strongly coupled are given, and none that lies nearly as close to the defect's image in the next cell. The values are for one frozen structure, whose spin can be gathered on fewer atoms than ESR finds. A real centre that hops or tunnels between like distortions shows their average, and one on another of the host's sites may differ.", "approximate_point_group": "C1", "shells": [{"nucleus": "²⁷Al", "count": 1, "role": "the defect's own", "place_Å": "0.27 -0.09 0.83", "from_the_nearest_atom_with_the_most_spin_Å": 3.57, "neighbours": "6 O at 1.82 to 1.95 Å", "spin_on_each_atom": {"HSE06": -0.009, "DD-PBE0": -0.011, "r²SCAN": -0.008, "PBEsol": -0.006}, "spin_in_its_sphere_in_HSE06": {"s": -0.003, "p": -0.004, "d": -0.002}, "isotropic_a_MHz": {"HSE06": -12.5, "DD-PBE0": -13.8, "r²SCAN": -10.7, "PBEsol": -9.8}, "axial_b_MHz": {"HSE06": 0.37, "DD-PBE0": 0.41, "r²SCAN": 0.3, "PBEsol": 0.23}, "principal_values_in_HSE06_MHz": [-13.1, -12.6, -11.8], "axis_of_b_in_HSE06": "-0.08 0.06 0.99", "quadrupole_coupling_eQVzz/h_MHz": {"HSE06": 5.96, "DD-PBE0": 5.98, "r²SCAN": 5.77, "PBEsol": 5.97}, "η_in_HSE06": 0.51}, {"nucleus": "¹⁷O", "count": 1, "role": "the one with the most spin in HSE06", "place_Å": "1.39 0.01 4.22", "neighbours": "2 Al at 1.89 to 1.90 Å", "spin_on_each_atom": {"HSE06": 0.908, "DD-PBE0": 0.924, "r²SCAN": 0.87, "PBEsol": 0.763}, "spin_in_its_sphere_in_HSE06": {"s": 0.013, "p": 0.714}, "isotropic_a_MHz": {"HSE06": -23.3, "DD-PBE0": -26.1, "r²SCAN": -50.6, "PBEsol": -14.7}, "core's_part_of_a_in_HSE06_MHz": 56.0, "axial_b_MHz": {"HSE06": -66.8, "DD-PBE0": -67.7, "r²SCAN": -64.7, "PBEsol": -55.1}, "principal_values_in_HSE06_MHz": [-157, 43.8, 43.1], "axis_of_b_in_HSE06": "0.88 0.01 0.47", "quadrupole_coupling_eQVzz/h_MHz": {"HSE06": -15.6, "DD-PBE0": -15.9, "r²SCAN": -14.9, "PBEsol": -12.4}, "η_in_HSE06": 0.23}, {"nucleus": "¹⁷O", "count": 1, "place_Å": "-0.01 1.46 1.90", "from_the_nearest_atom_with_the_most_spin_Å": 3.07, "neighbours": "3 Al at 1.79 to 1.93 Å", "spin_on_each_atom": {"HSE06": 0.494, "DD-PBE0": 0.504, "r²SCAN": 0.469, "PBEsol": 0.434}, "spin_in_its_sphere_in_HSE06": {"s": 0.01, "p": 0.42}, "isotropic_a_MHz": {"HSE06": -25.2, "DD-PBE0": -28.5, "r²SCAN": -35.9, "PBEsol": -14.1}, "core's_part_of_a_in_HSE06_MHz": 34.2, "axial_b_MHz": {"HSE06": -40.5, "DD-PBE0": -41.5, "r²SCAN": -38.4, "PBEsol": -34.4}, "principal_values_in_HSE06_MHz": [-106, 15.6, 14.9], "axis_of_b_in_HSE06": "-0.16 -0.23 0.96", "quadrupole_coupling_eQVzz/h_MHz": {"HSE06": -6.93, "DD-PBE0": -7.24, "r²SCAN": -6.32, "PBEsol": -5.34}, "η_in_HSE06": 0.4}, {"nucleus": "¹⁷O", "count": 1, "place_Å": "0.54 1.46 -0.27", "from_the_nearest_atom_with_the_most_spin_Å": 4.8, "neighbours": "3 Al at 1.79 to 1.94 Å", "spin_on_each_atom": {"HSE06": 0.477, "DD-PBE0": 0.485, "r²SCAN": 0.452, "PBEsol": 0.413}, "spin_in_its_sphere_in_HSE06": {"s": 0.01, "p": 0.406}, "isotropic_a_MHz": {"HSE06": -25.0, "DD-PBE0": -28.3, "r²SCAN": -35.2, "PBEsol": -14.6}, "core's_part_of_a_in_HSE06_MHz": 33.0, "axial_b_MHz": {"HSE06": -39.1, "DD-PBE0": -40.1, "r²SCAN": -37.0, "PBEsol": -32.7}, "principal_values_in_HSE06_MHz": [-103, 14.2, 14.1], "axis_of_b_in_HSE06": "-0.18 0.22 0.96", "quadrupole_coupling_eQVzz/h_MHz": {"HSE06": -6.66, "DD-PBE0": -6.94, "r²SCAN": -6.04, "PBEsol": -5.02}, "η_in_HSE06": 0.44}, {"nucleus": "²⁷Al", "count": 2, "place_Å": "1.01 1.50 5.33", "from_the_nearest_atom_with_the_most_spin_Å": 1.89, "neighbours": "6 O at 1.85 to 1.99 Å", "spin_on_each_atom": {"HSE06": -0.005, "DD-PBE0": -0.005, "r²SCAN": -0.006, "PBEsol": -0.005}, "spin_in_its_sphere_in_HSE06": {"s": -0.003, "p": -0.005, "d": -0.001}, "isotropic_a_MHz": {"HSE06": -12.1, "DD-PBE0": -12.2, "r²SCAN": -12.3, "PBEsol": -11.7}, "axial_b_MHz": {"HSE06": 0.59, "DD-PBE0": 0.59, "r²SCAN": 0.52, "PBEsol": 0.5}, "principal_values_in_HSE06_MHz": [-12.8, -12.6, -10.9], "axis_of_b_in_HSE06": "-0.19 0.76 0.63", "quadrupole_coupling_eQVzz/h_MHz": {"HSE06": 3.42, "DD-PBE0": 3.47, "r²SCAN": 3.18, "PBEsol": 3.25}, "η_in_HSE06": 0.3}, {"nucleus": "¹⁷O", "count": 1, "place_Å": "2.85 -1.41 5.89", "from_the_nearest_atom_with_the_most_spin_Å": 2.63, "neighbours": "4 Al at 1.80 to 2.03 Å", "spin_on_each_atom": {"HSE06": 0.028, "DD-PBE0": 0.025, "r²SCAN": 0.034, "PBEsol": 0.043}, "spin_in_its_sphere_in_HSE06": {"s": 0.001, "p": 0.025}, "isotropic_a_MHz": {"HSE06": -3.36, "DD-PBE0": -3.64, "r²SCAN": -4.12, "PBEsol": -2.3}, "core's_part_of_a_in_HSE06_MHz": 2.08, "axial_b_MHz": {"HSE06": -2.74, "DD-PBE0": -2.48, "r²SCAN": -3.25, "PBEsol": -3.72}, "principal_values_in_HSE06_MHz": [-8.84, -0.63, -0.61], "axis_of_b_in_HSE06": "0.48 -0.55 0.68", "quadrupole_coupling_eQVzz/h_MHz": {"HSE06": -0.94, "DD-PBE0": -0.95, "r²SCAN": -0.87, "PBEsol": -0.84}, "η_in_HSE06": 0.64}, {"nucleus": "²⁷Al", "count": 1, "place_Å": "0.98 2.87 2.40", "from_the_nearest_atom_with_the_most_spin_Å": 3.41, "neighbours": "4 O at 1.75 to 1.79 Å", "spin_on_each_atom": {"HSE06": -0.003, "DD-PBE0": -0.004, "r²SCAN": -0.003, "PBEsol": -0.001}, "spin_in_its_sphere_in_HSE06": {"s": -0.002, "p": -0.003, "d": 0.001}, "isotropic_a_MHz": {"HSE06": -7.98, "DD-PBE0": -8.41, "r²SCAN": -8.08, "PBEsol": -6.84}, "axial_b_MHz": {"HSE06": -0.34, "DD-PBE0": -0.32, "r²SCAN": -0.31, "PBEsol": -0.35}, "principal_values_in_HSE06_MHz": [-8.65, -7.94, -7.35], "quadrupole_coupling_eQVzz/h_MHz": {"HSE06": -7.49, "DD-PBE0": -7.56, "r²SCAN": -7.13, "PBEsol": -7.19}, "η_in_HSE06": 0.28}, {"nucleus": "²⁷Al", "count": 1, "place_Å": "-0.44 2.88 -0.76", "from_the_nearest_atom_with_the_most_spin_Å": 6.04, "neighbours": "4 O at 1.76 to 1.79 Å", "spin_on_each_atom": {"HSE06": -0.003, "DD-PBE0": -0.004, "r²SCAN": -0.003, "PBEsol": -0.001}, "spin_in_its_sphere_in_HSE06": {"s": -0.002, "p": -0.003, "d": 0.001}, "isotropic_a_MHz": {"HSE06": -7.83, "DD-PBE0": -8.23, "r²SCAN": -7.92, "PBEsol": -6.66}, "axial_b_MHz": {"HSE06": 0.42, "DD-PBE0": 0.41, "r²SCAN": 0.4, "PBEsol": 0.43}, "principal_values_in_HSE06_MHz": [-8.48, -8.02, -6.98], "axis_of_b_in_HSE06": "-0.41 0.67 -0.61", "quadrupole_coupling_eQVzz/h_MHz": {"HSE06": -6.64, "DD-PBE0": -6.7, "r²SCAN": -6.31, "PBEsol": -6.33}, "η_in_HSE06": 0.53}], "agreement_between_methods": {"about": "Each is against HSE06. The overlap is 1 − Σ|s − s′|/Σ(|s| + |s′|) over all atoms, and is 1 where their spins are the same. The counts and the mean are over the shells above that have a principal value of 5 MHz or more in HSE06, and the mean is of the changes' sizes, in the principal value whose axis lies nearest to that of HSE06's largest.", "DD-PBE0": {"overlap_of_the_atoms'_spins": 0.98, "shells_with_the_same_sign_of_a": "8 of 8", "same_strongest_shell": true, "mean_change_in_the_largest_principal_value_percent": 4}, "r²SCAN": {"overlap_of_the_atoms'_spins": 0.96, "shells_with_the_same_sign_of_a": "8 of 8", "same_strongest_shell": true, "mean_change_in_the_largest_principal_value_percent": 8}, "PBEsol": {"overlap_of_the_atoms'_spins": 0.87, "shells_with_the_same_sign_of_a": "8 of 8", "same_strongest_shell": true, "mean_change_in_the_largest_principal_value_percent": 16}}, "host_crystal": {"space_group": "C2/m", "primitive_cell_Å": ["0.0000 2.9100 0.0000", "-1.3533 0.0000 5.4554", "5.9045 -1.4550 -0.0128"], "supercell_matrix": [[4, -1, 0], [1, -1, -2], [3, 2, 1]], "nearest_image_Å": 12.9}, "run_times": ["a rough start in PBEsol or PBEsol+U, an HSE06 relaxation, and the couplings in HSE06 and then in the three other methods, in VASP (188 atoms): 4,266 s on 16 vCPUs (AMD EPYC)."]}